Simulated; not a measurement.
{"property": "core-level binding energies and their shifts (XPS)", "surface": "bare Al(111)", "species": "What this step leaves on the surface.", "step": "Further dissociation, on bare Al(111): first SiMe₃(NMe₂) dissociates at its bond to NMe₂; and in this step the fragment gives Me to the face", "equation": "SiMe₃* → SiMe₂* + Me*", "notation": "A star marks what is bound to the surface. Me is methyl and NMe₂ is dimethylamido.", "molecules": ["SiMe₃(NMe₂), (dimethylamino)trimethylsilane (DMATMS)"], "structure_from": "r²SCAN+rVV10 in our DFT code relaxed it, after a search with a learned potential. In that functional the step's energy is +0.29 eV, where a negative one is downhill. That doesn't show that the step occurs, and the product may have lower forms.", "series": ["Core levels after a step on several surfaces: first SiMe₃(NMe₂) dissociates at its bond to NMe₂; and in this step the fragment gives Me to the face, changing the surface"], "slab": "The slab was cut from the bulk crystal, with 4 atomic layers. The lowest 2 are held at the bulk's places. Here its cell has 64 Al, Si, 5 C, 15 H and N in all, on 1.10 nm², which makes 0.91 of the added species per nm².", "definition": "A binding energy is the energy that takes one electron out of that atom's core shell, with the other electrons relaxed and the nuclei held, as in the main line of an X-ray photoelectron spectrum (XPS). It counts from the Fermi level. For a shift from a gas, the clean face's work function is added. A shift is this line less the other, so that a positive one is a higher binding energy. Its initial-state part is the change in the depth of the shell's Kohn–Sham level without a hole, and its final-state part is the rest, which is negative where the hole is better screened. Satellites, multiplets and vibrations are left out.", "method": "Plane-wave PAW DFT in VASP 6.6.1, in r²SCAN, RPBE and PBEsol, all on that one structure, with a cutoff of 450 eV, real-space projectors, Gaussian smearing of 0.15 eV, a Γ-centred 3×3 mesh, and the Coulomb kernel cut off across the vacuum. The PAW files are Al_GW, Si_GW, C, H and N_GW. Each energy is the difference of two self-consistent total energies, with and without the hole (ΔSCF). The hole is spherical and has no spin, and the rest of the core is frozen. The runs have no spin. The electron goes to the Fermi level. Our own classical correction, for a charge and its mirror image with the calculated dipole, takes out the repulsion of the hole's periodic images. Charges are Bader's, from critic2, and count the hole's own. They're only a rough guide to a shift, since a hole makes its atom's basin swell, and the border between two atoms of one element moves easily. So a species' gain of Bader electrons overstates what the hole draws from the slab, most of all where its atom is bonded to the surface. A bond here is a distance within about 0.4 Å of the sum of two covalent radii. For H that is 0.3 Å, so a line's fragment may be named without an H that bridges to the surface.", "scale": "The calculation gives only differences, so each functional is made to match one measured line of each element, which no shift depends on: Si 2p3/2 at 107.1 eV in SiH4 gas (our estimate from the 107.3 eV that Ozaki et al., 2016 give for Si 2p, which we take for the doublet's centre); N 1s at 405.52 eV in NH3 gas (as given by Jana and Herbert, 2023); C 1s at 290.84 eV in CH4 gas (as given by Wang and Chong, 2025); Al 2p3/2 at 72.7 eV from the Fermi level in aluminium (as given by Preobrajenski et al., 2021).", "known_errors": "Our lab check was on faces of metals, clean and with atoms or small molecules. r²SCAN missed 19 measured shifts of the substrate's own top atoms by 0.07 eV on average, or 20% of their mean size (RPBE by 0.06 eV and PBEsol by 0.06 eV), and by 0.1 at most, and had the right sign in 15 of the 15 of 0.2 eV or more. It missed 34 binding energies by 0.20 eV on average, or 0.05% (RPBE by 0.26 eV and PBEsol by 0.27 eV), and by 0.7 at most. In a change of those from one species or surface to another it missed by 0.29 eV, or 23% of the changes' mean size. That met our own marks. It had no case like this one, with such a species on this sort of substrate, so these values' errors may be larger. On the molecules by which we chose the PAW files, r²SCAN's shifts differed on average from those of all-electron PySCF, whose whole core relaxes, by 0.18 eV for Si (7%; 6 molecules; 0.11 eV in the final-state part alone), 0.04 eV for N (1%; 8 molecules; 0.02 eV in the final-state part alone), 0.05 eV for C (1%; 10 molecules; 0.03 eV in the final-state part alone) and 0.15 eV for Al (6%; 6 molecules; 0.09 eV in the final-state part alone). In tests on Al, Cu or Ru, a line moved by 0.02 eV on average and 0.07 at most with the holes twice as far apart, at the same coverage (6 holes, in PBEsol); by 0.01 eV on average and 0.02 at most with a finer k-mesh (6 holes, in PBEsol); by 0.04 eV on average and 0.14 at most with a cutoff of 600 eV and exact projectors (6 holes, in r²SCAN). At the top of a tall species the holes' distance moved one by 0.11 eV. No thicker slab of a metal was tested. No shift of a surface species from a free molecule was checked against measurements, and such a one also has the error of the face's vacuum level. The lines are for this coverage, and include the field of the species in the other cells. In three PBEsol tests outside metals, a quarter of the coverage moved a line by 0.14 to 0.37 eV, or 14 to 27% of the species' change to the vacuum level. A line also depends on its structure: bonds 0.02 Å shorter moved one molecule's Hf 4f by 0.22 eV.", "substrate": {"about": "Its own lines are of a hole in a supercell of 64 atoms of the bulk crystal, at the slab's calculated lattice. The scales' crystals have lattices of their own, so even a pure metal's line can differ a little from the one that sets its scale.", "binding_energy_eV": {"Al 2p3/2": {"r²SCAN": 72.65, "RPBE": 72.64, "PBEsol": 72.64}}, "clean_face's_work_function_eV": {"r²SCAN": 4.07, "RPBE": 3.97, "PBEsol": 4.1}, "work_function_with_the_species_in_r²SCAN_eV": 3.69}, "lines": [{"line": "Si 2p3/2", "atom": "Si1", "which_is": "Si in C2H6Si, bonded to 2 C, and to 2 Al of the surface", "atoms_like_it_with_itself": 1, "bond_lengths_ang": {"C": [1.92, 1.92], "surface Al": [2.5, 2.63]}, "height_over_the_clean_face's_outermost_heavy_atom_ang": 2.1, "binding_energy_eV": {"r²SCAN": 99.1, "RPBE": 99.18, "PBEsol": 99.3}, "shifts": [{"from": "free SiMe3(NMe2)'s Si bonded to N and 3 C", "eV": {"r²SCAN": -2.68, "RPBE": -2.64, "PBEsol": -2.46}, "initial-state_part_in_r²SCAN_eV": 0.49, "final-state_part_in_r²SCAN_eV": -3.17}], "in_r²SCAN": {"bader_charge_without_and_with_the_hole_e": [0.27, -0.2], "species'_gain_of_bader_electrons_with_the_hole": 0.81, "correction_for_the_hole's_images_already_included_eV": -0.01}}, {"line": "N 1s", "atom": "N2", "which_is": "N in C2H6N, bonded to 2 C, and to 2 Al of the surface", "atoms_like_it_with_itself": 1, "bond_lengths_ang": {"C": [1.48, 1.48], "surface Al": [2.0, 2.0]}, "height_over_the_clean_face's_outermost_heavy_atom_ang": 2.3, "binding_energy_eV": {"r²SCAN": 398.85, "RPBE": 398.85, "PBEsol": 399.01}, "shifts": [{"from": "free SiMe3(NMe2)'s N bonded to 2 C and Si", "eV": {"r²SCAN": -0.82, "RPBE": -0.88, "PBEsol": -0.78}, "initial-state_part_in_r²SCAN_eV": 1.7, "final-state_part_in_r²SCAN_eV": -2.52}], "in_r²SCAN": {"bader_charge_without_and_with_the_hole_e": [-1.6, -1.38], "species'_gain_of_bader_electrons_with_the_hole": 0.39, "correction_for_the_hole's_images_already_included_eV": -0.03}}, {"line": "C 1s", "atom": "C3", "which_is": "C in CH3, bonded to 3 H, and to Al of the surface", "atoms_like_it_with_itself": 1, "bond_lengths_ang": {"H": [1.09, 1.09, 1.1], "surface Al": [1.98]}, "height_over_the_clean_face's_outermost_heavy_atom_ang": 3.6, "binding_energy_eV": {"r²SCAN": 283.49, "RPBE": 283.53, "PBEsol": 283.59}, "shifts": [{"from": "free SiMe3(NMe2)'s C bonded to 3 H and Si", "eV": {"r²SCAN": -2.12, "RPBE": -2.16, "PBEsol": -2.05}, "initial-state_part_in_r²SCAN_eV": 0.03, "final-state_part_in_r²SCAN_eV": -2.15}], "in_r²SCAN": {"bader_charge_without_and_with_the_hole_e": [-0.69, -1.34], "species'_gain_of_bader_electrons_with_the_hole": 0.46, "correction_for_the_hole's_images_already_included_eV": -0.09}}, {"line": "C 1s", "atom": "C4", "which_is": "C in C2H6N, bonded to 3 H and N", "atoms_like_it_with_itself": 2, "bond_lengths_ang": {"H": [1.09, 1.09, 1.1], "N": [1.48]}, "height_over_the_clean_face's_outermost_heavy_atom_ang": 3.0, "binding_energy_eV": {"r²SCAN": 285.78, "RPBE": 285.74, "PBEsol": 285.74}, "shifts": [{"from": "free SiMe3(NMe2)'s C bonded to 3 H and N", "eV": {"r²SCAN": -1.31, "RPBE": -1.38, "PBEsol": -1.3}, "initial-state_part_in_r²SCAN_eV": 0.88, "final-state_part_in_r²SCAN_eV": -2.19}], "in_r²SCAN": {"bader_charge_without_and_with_the_hole_e": [0.3, -0.81], "species'_gain_of_bader_electrons_with_the_hole": 0.42, "correction_for_the_hole's_images_already_included_eV": -0.04}}, {"line": "C 1s", "atom": "C5", "which_is": "C in C2H6Si, bonded to 3 H and Si", "atoms_like_it_with_itself": 2, "bond_lengths_ang": {"H": [1.09, 1.09, 1.1], "Si": [1.92]}, "height_over_the_clean_face's_outermost_heavy_atom_ang": 3.1, "binding_energy_eV": {"r²SCAN": 283.86, "RPBE": 283.89, "PBEsol": 283.93}, "shifts": [{"from": "free SiMe3(NMe2)'s C bonded to 3 H and Si", "eV": {"r²SCAN": -1.75, "RPBE": -1.8, "PBEsol": -1.71}, "initial-state_part_in_r²SCAN_eV": 0.68, "final-state_part_in_r²SCAN_eV": -2.43}], "in_r²SCAN": {"bader_charge_without_and_with_the_hole_e": [-0.7, -1.38], "species'_gain_of_bader_electrons_with_the_hole": 0.57, "correction_for_the_hole's_images_already_included_eV": -0.05}}, {"line": "Al 2p3/2", "atom": "Al6", "which_is": "surface Al bonded to 2 Al, and to C, N and Si of the species", "atoms_like_it_with_itself": 1, "bond_lengths_ang": {"Al": [2.76, 3.02], "species C": [1.98], "species N": [2.0], "species Si": [2.5]}, "height_over_the_clean_face's_outermost_heavy_atom_ang": 2.1, "binding_energy_eV": {"r²SCAN": 72.53, "RPBE": 72.59, "PBEsol": 72.59}, "shifts": [{"from": "the substrate's own line", "eV": {"r²SCAN": -0.12, "RPBE": -0.06, "PBEsol": -0.06}, "initial-state_part_in_r²SCAN_eV": -0.6, "final-state_part_in_r²SCAN_eV": 0.48}], "in_r²SCAN": {"bader_charge_without_and_with_the_hole_e": [1.92, 0.66], "correction_for_the_hole's_images_already_included_eV": -0.01}}, {"line": "Al 2p3/2", "atom": "Al7", "which_is": "surface Al bonded to 8 Al, and to Si of the species", "atoms_like_it_with_itself": 1, "bond_lengths_ang": {"Al": "2.79 to 2.89", "species Si": [2.63]}, "height_over_the_clean_face's_outermost_heavy_atom_ang": 0.0, "binding_energy_eV": {"r²SCAN": 72.63, "RPBE": 72.68, "PBEsol": 72.7}, "shifts": [{"from": "the substrate's own line", "eV": {"r²SCAN": -0.02, "RPBE": 0.03, "PBEsol": 0.06}, "initial-state_part_in_r²SCAN_eV": 0.04, "final-state_part_in_r²SCAN_eV": -0.06}], "in_r²SCAN": {"bader_charge_without_and_with_the_hole_e": [0.45, -1.15], "correction_for_the_hole's_images_already_included_eV": 0.0}}, {"line": "Al 2p3/2", "atom": "Al8", "which_is": "surface Al bonded to 6 Al, and to N of the species", "atoms_like_it_with_itself": 1, "bond_lengths_ang": {"Al": [2.83, 2.85, 2.86, 2.89, 2.89, 3.02], "species N": [2.0]}, "height_over_the_clean_face's_outermost_heavy_atom_ang": 0.3, "binding_energy_eV": {"r²SCAN": 72.95, "RPBE": 72.99, "PBEsol": 72.98}, "shifts": [{"from": "the substrate's own line", "eV": {"r²SCAN": 0.3, "RPBE": 0.34, "PBEsol": 0.34}, "initial-state_part_in_r²SCAN_eV": 0.28, "final-state_part_in_r²SCAN_eV": 0.02}], "in_r²SCAN": {"bader_charge_without_and_with_the_hole_e": [0.74, -0.4], "correction_for_the_hole's_images_already_included_eV": 0.0}}], "agreement_of_the_functionals": {"shifts_whose_sign_they_agree_on": 6, "shifts_whose_sign_they_disagree_on": 0, "other_shifts_within_0.1_eV_of_zero_in_one_or_more": 2, "their_mean_span": "0.10 eV, or 9% of the shifts' mean size"}, "clean_face's_top_atoms'_binding_energies_in_r²SCAN_eV": ["Al bonded to 9 Al, 0.0 Å deep: 72.58", "Al bonded to 12 Al, 2.3 Å deep: 72.63"], "structure": {"about": "In Å, with z along the outward normal. The atoms with lines are numbered, and the rest of the species and the slab's nearest atoms follow.", "cell_ang": [[11.281, 0.0, 0.0], [-5.641, 9.77, 0.0], [0.0, 0.0, 22.0]], "atoms": ["Si1 0.00 0.00 0.00", "N2 -0.94 -3.62 0.16", "C3 1.87 -2.80 1.49", "C4 -0.55 -4.85 0.88", "C5 1.39 0.89 0.99", "Al6 0.65 -2.42 -0.03", "Al7 -1.26 0.97 -2.10", "Al8 -1.29 -3.91 -1.78", "C -1.49 0.47 1.12", "H -2.45 0.13 0.75", "H -1.33 0.05 2.11", "H -1.53 1.56 1.22", "H 1.36 -2.65 2.45", "H 2.72 -2.11 1.46", "H 2.27 -3.81 1.48", "H 1.24 1.97 0.99", "H 2.40 0.68 0.64", "H 1.31 0.54 2.02", "C -2.05 -3.01 0.93", "H 0.33 -5.30 0.42", "H -1.36 -5.58 0.87", "H -0.30 -4.62 1.92", "H -2.41 -2.11 0.43", "H -1.71 -2.74 1.94", "H -2.89 -3.71 1.02", "Al 1.58 -3.91 -2.16", "Al -2.72 -1.45 -2.24", "Al 1.53 1.00 -2.15", "Al 0.10 1.80 -4.41", "Al -1.27 -0.65 -4.42", "Al -2.68 3.41 -2.12", "Al -2.71 -6.34 -2.15", "Al 0.11 3.45 -2.16", "Al -4.12 -3.90 -2.14", "Al 0.12 -6.36 -2.22", "Al -4.12 1.00 -2.16", "Al -2.72 1.80 -4.45", "Al 0.06 -3.06 -4.34", "Al -1.31 -5.50 -4.44", "Al -2.70 -3.11 -4.44", "Al 2.91 -1.45 -2.12", "Al -1.27 -8.77 -2.16"]}, "run_times": ["the ground state of a slab in VASP, in PBEsol and then RPBE and then r²SCAN (86 atoms): 606 s on 16 vCPUs (Intel Xeon).", "a core hole of a slab in VASP, in PBEsol and then RPBE and then r²SCAN, 8 runs (86 atoms): 403 to 858 s each on 16 vCPUs (AMD EPYC, Intel Xeon)."]}